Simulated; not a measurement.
{"formula": "C16H8Br2N2", "space_group": "Cc", "property": "relaxed structure and formation energy", "method": {"name": "r²SCAN+rVV10", "program": "dft", "known_error": "On molecular and organic crystals with hydrogen in our tests, none with a Hubbard U, it put 14 formation energies 0.1 eV per atom below their measured enthalpies, and made volumes 5% too small, on average. Its competing phases and elements may have used any of our builds. Put on one zero, their energies agreed within 0.13 meV per atom in nine of ten, but about one magnetic run in fifty ended in another state."}, "notes": ["The hull is built from a list of measured and predicted phases of these elements, in the same method. Most of those were relaxed by a learned potential and then loosely by DFT, which in a few left the potential's cell as it was.", "The formation energy leaves out zero-point energy, which matters with so much hydrogen.", "The cohesive energy is relative to free atoms, and not to free molecules.", "An organic compound can lie far above the hull and still keep, since its bonds change only over high barriers.", "The groups are judged by their atoms' distances, and leave out bonds to metals.", "A label such as C1 counts that element's sites, in the structure's order.", "The formation energy is relative to graphite, H₂ molecules, N₂ molecules and solid Br₂.", "Our list of phases has no other structure of this formula, so none was compared.", "In a crystal of molecules, the gap in r²SCAN+rVV10 was typically 35 to 45% narrower than by G₀W₀ in our tests."], "values": {"formation_energy_eV_per_atom": 0.14, "energy_above_hull_meV_per_atom": 397, "cohesive_energy_eV_per_atom": 5.38, "band_gap_eV": 2.3, "gap_is_direct": false, "least_direct_gap_eV": 2.31, "density_g_per_cm3": 1.94, "volume_Å3_per_atom": 11.86, "magnetic_order": "none", "covalent_groups_of_non_metals_per_formula_unit": {"C16H8Br2N2": 1}, "dimensions_of_bonding": 0, "is_polar": true, "nearest_neighbours_Å": {"C–H": 1.08, "C–N": 1.16, "C–C": 1.34, "C–Br": 1.87}, "neighbours": {"C1, C2, C3, C8, C10, C12, C13 and C14": "1 H at 1.08 to 1.09 Å and 2 C at 1.34 to 1.45 Å (C–C–C 121 to 131°)", "C4": "1 C at 1.34 Å and 2 Br at 1.87 and 1.90 Å", "C5 and C7": "1 N at 1.16 Å and 1 C at 1.42 Å (N–C–C 177 to 179°)", "C6, C9, C11, C15 and C16": "3 C at 1.39 to 1.47 Å", "H1, H2, H3, H4, H5, H6, H7 and H8": "1 C at 1.08 to 1.09 Å", "N1 and N2": "1 C at 1.16 Å", "Br1 and Br2": "1 C at 1.87 to 1.90 Å"}, "lowest_mixture_of_other_formulas": [{"formula": "C", "share_of_atoms": 0.571}, {"formula": "NH4Br", "space_group": "P-43m", "share_of_atoms": 0.429, "formation_energy_eV_per_atom": -0.6, "structure_is_from": "the Materials Project"}], "energy_above_that_mixture_meV_per_atom": 397}, "structure": {"cell": {"a": 13.665, "b": 11.855, "c": 8.393, "beta": 102.24}, "sites": [["C", "4a", 0, -0.0005, 0], ["C", "4a", 0.013, 0.3184, 0.9817], ["C", "4a", 0.0348, 0.1059, 0.974], ["C", "4a", 0.0747, 0.3603, 0.8917], ["C", "4a", 0.199, 0.2272, 0.2971], ["C", "4a", 0.2713, 0.2425, 0.1999], ["C", "4a", 0.285, 0.0366, 0.1627], ["C", "4a", 0.3032, 0.3512, 0.1741], ["C", "4a", 0.3117, 0.1489, 0.1325], ["C", "4a", 0.3644, 0.4186, 0.6008], ["C", "4a", 0.3754, 0.3703, 0.0815], ["C", "4a", 0.3819, 0.168, 0.0366], ["C", "4a", 0.4002, 0.3121, 0.5777], ["C", "4a", 0.4127, 0.2762, 0.0115], ["C", "4a", 0.4126, 0.4844, 0.06], ["C", "4a", 0.4847, 0.297, 0.5091], ["H", "4a", 0.043, 0.0723, 0.4741], ["H", "4a", 0.1021, 0.1123, 0.9265], ["H", "4a", 0.2723, 0.4203, 0.232], ["H", "4a", 0.2971, 0.4252, 0.649], ["H", "4a", 0.3609, 0.2387, 0.6098], ["H", "4a", 0.4125, 0.0971, 0.9822], ["H", "4a", 0.4675, 0.287, 0.9367], ["H", "4a", 0.476, 0.1183, 0.542], ["N", "4a", 0.1392, 0.2165, 0.375], ["N", "4a", 0.267, 0.0567, 0.6862], ["Br", "4a", 0.0927, 0.4813, 0.382], ["Br", "4a", 0.1468, 0.2787, 0.764]], "relaxed_in": "r²SCAN+rVV10", "before_relaxation": {"source": "a measured one from the Crystallography Open Database", "space_group": "Cc", "cell": {"a": 13.792, "b": 12.009, "c": 8.554, "beta": 100.71}, "sites": [["C", "4a", 0, 0.0018, 0], ["C", "4a", 0.0139, 0.3167, 0.9836], ["C", "4a", 0.0345, 0.1071, 0.9758], ["C", "4a", 0.0743, 0.3583, 0.8941], ["C", "4a", 0.2003, 0.2279, 0.2981], ["C", "4a", 0.274, 0.2451, 0.1988], ["C", "4a", 0.2866, 0.0404, 0.1617], ["C", "4a", 0.3052, 0.3516, 0.1738], ["C", "4a", 0.3134, 0.1537, 0.1309], ["C", "4a", 0.3637, 0.4191, 0.5958], ["C", "4a", 0.3759, 0.3719, 0.0805], ["C", "4a", 0.3823, 0.173, 0.0331], ["C", "4a", 0.3991, 0.314, 0.5737], ["C", "4a", 0.4121, 0.2789, 0.0083], ["C", "4a", 0.413, 0.4854, 0.0582], ["C", "4a", 0.4842, 0.2983, 0.5097], ["H", "4a", 0.0365, 0.0611, 0.4765], ["H", "4a", 0.0937, 0.1151, 0.9352], ["H", "4a", 0.2777, 0.4126, 0.2214], ["H", "4a", 0.3047, 0.4269, 0.6373], ["H", "4a", 0.3648, 0.2509, 0.6026], ["H", "4a", 0.4085, 0.1121, 0.9836], ["H", "4a", 0.4585, 0.2903, 0.9405], ["H", "4a", 0.4847, 0.1289, 0.541], ["N", "4a", 0.142, 0.2174, 0.3747], ["N", "4a", 0.2685, 0.0497, 0.6855], ["Br", "4a", 0.0936, 0.4851, 0.3863], ["Br", "4a", 0.1454, 0.2793, 0.7642]]}}, "measured": ["Measured at 173 K: a = 13.792 Å, b = 12.009 Å, c = 8.554 Å and β = 100.71° (New Journal of Chemistry, 2024; COD 7063060). The relaxed volume is 4.5% smaller. In the measured cell, the relaxed fractional coordinates put every atom but H within 0.09 Å of its measured place, and every H within 0.20 Å. A measured place of H is often rough, above all where it was found with X-rays, which hardly see H and put it too near the atom that it is bonded to."], "notes_on_the_results": {"notes": ["DFT reaches this structure both by itself and after a learned potential has taken the relaxation's first steps. No distortion of lower symmetry was looked for, except any that an order of spins or orbitals brings, so the crystal may be unstable against one.", "The strongest bonds, judged by their lengths, form separate C₁₆H₈N₂Br₂ groups, and the shortest contact between those is H–N at 2.41 Å. Between atoms other than H it is N–Br at 3.20 Å.", "No moments survive from a start with parallel spins.", "The band gap is indirect, from a point near k = (0, 0.7, 0) to a point near k = (0.43, 0.33, −0.4). The least direct gap lies at a point near k = (0, 0.7, 0). Here k is in the reciprocal axes of the conventional cell."]}, "run_times": {"relaxation_and_ground_state": ["The learned potential PET-MAD, first guess at the structure, which DFT may not use (56 atoms): 50 s on 4 vCPUs (AMD EPYC).", "r²SCAN+rVV10 single point, 2 runs (56 atoms, 18 k-points, spin-polarised): 13 to 41 s each on 16 vCPUs.", "r²SCAN+rVV10 relaxation, 4 runs (56 atoms): from 11 s (18 k-points, 2 steps) to 36 s (18 k-points, 11 steps) on 16 vCPUs (AMD EPYC), summing to 94 s.", "r²SCAN+rVV10 single point with band energies, 4 runs (56 atoms, 18 k-points): from 11 s (bands at 8 k-points) to 29 s (bands at 46 k-points) on 16 vCPUs (AMD EPYC), summing to 73 s.", "Together these used 62 vCPU-minutes."]}}